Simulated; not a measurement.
{"formula": "PtCuAl", "space_group": "C2/m", "property": "Bader charges", "method": {"name": "r²SCAN, with Bader's analysis of the density", "program": "our DFT code", "known_error": "In our tests on over 100 crystals, our DFT code's and VASP's mean charges of an element differed by 0.01 e in the median, and by about 0.3 e at most, in perchlorates, where our DFT code's match a calculation with all the electrons."}, "notes": ["Sites are numbered by element in the order of the structure's list, and are given only where an element's atoms differ by 0.05 e or more.", "A Bader charge is not an oxidation state: in a salt it's usually smaller, and in an alloy it also counts how the atoms share the space.", "Our own script averages the atoms' charges, and gives any maximum of the density on a bond between two like atoms of a non-metal or metalloid to those atoms.", "Electrons between the atoms, as in an electride, count as an atom's unless the density has a maximum there.", "The values leave out spin–orbit coupling."], "structure": {"cell": {"a": 8.147, "b": 3.907, "c": 5.261, "beta": 103.59}, "sites": [["Pt", "4i", 0.33, 0, 0.2002], ["Cu", "2a", 0, 0, 0], ["Cu", "2c", 0, 0, 0.5], ["Al", "4i", 0.342, 0, 0.6932]], "relaxed_in": "r²SCAN", "starting_structure": "a calculated one from the Alexandria database"}, "values": {"mean_charges_e": {"Pt": -2.05, "Cu": -0.01, "Al": 2.06}, "charges_of_unlike_sites_e": {"Cu1": 0.02, "Cu2": -0.04}, "mean_basin_volumes_Å3": {"Pt": 23.4, "Cu": 11.9, "Al": 5.4}}, "ground_state": {"method": "r²SCAN", "program": "our DFT code", "energy_above_hull_meV_per_atom": 56, "magnetic_order": "none"}, "run_times": {"this_property": ["Our DFT code, r²SCAN single point with Bader charges (6 atoms, 1,200 k-points): 39 s on 4 vCPUs (AMD EPYC)."]}}